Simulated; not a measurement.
{"formula": "Ba2CuIrO6", "space_group": "I4/mmm", "property": "orbital make-up of the electronic states", "method": {"name": "r²SCAN+U (U = 3 eV on Cu), with Löwdin's projections of the states", "program": "our DFT code", "known_error": "In our tests on eleven compounds of Cr to Ni, VASP's U, which acts on other orbitals than our DFT code's, gave the d states 1 to 9 points more of the valence edge, in one made the lowest empty state another band's, and moved the d states' centre up by up to 0.4 eV and the anion's p down by up to 0.6 in the five where those were compared, while another choice of orbitals often changes a share by 10 to 60% of itself."}, "notes": ["Our DFT code projects the states on free atoms' orbitals, made orthogonal by Löwdin's method, and our own script averages over energy, so counts and shares are approximate.", "A shell's centre is the mean energy of the middle 80% of its filled states, over all its element's atoms, and its marks are the means around their 10% and 90% points. Its count includes its share of the bonds, so a formally empty shell has one too.", "What a shell has below the lowest energy that is counted, as in the 2s bands of N, O and F, is left out, so its count can be short.", "Energies are from the valence-band top, and states are counted down to −12 eV, or −17 for Ba 5p. A shell may have gaps between its marks, so its centre is a mean and needn't be a level. Weight in a distant band can pull a mark far out, and the centre too.", "The U lowers the filled states of the shell that it acts on and raises the empty ones, so these figures depend on its size.", "The shares of the highest filled and the lowest empty state are means over any states that are degenerate with them. Those within 0.3 eV can differ, since a flatter band nearby can outweigh that state.", "The rest of the states lies in shells that aren't named, such as most elements' outer s, or in no orbital, as between the atoms. Most metals' empty p shells aren't projected on, so their neighbours' counts and shares take in part of that weight.", "The empty d shell of Ba is projected on for the shares, and not for the counts.", "The d shell of Ba is wide enough to take in part of the neighbours' states, so its weight in the filled states can be too high.", "These states are calculated without spin–orbit coupling, which would split Ba 5p and Ir 5d.", "The remaining notes are on the crystal's structure and ground state.", "The magnetic orders were compared without spin–orbit coupling, which is strong on Ir, and can change which is lowest.", "r²SCAN+U can choose the wrong magnetic order, or give one to a crystal that really has none.", "Where Cu is beyond divalent, the gap and the moments can be false: r²SCAN with a U gave both to LaCuO₃, whose films are paramagnetic metals (Wang et al., arXiv:2504.07369, 2025)."], "caution": "The crystal's structure or ground state is in some doubt; see the notes after the results.", "values": {"filled_shells": {"Ba 5p": {"electrons_per_atom": 5.9, "centre_eV": -10.86, "lower_mark_eV": -11.2, "upper_mark_eV": -9.4}, "Cu 3d": {"electrons_per_atom": 9.1, "centre_eV": -4.25, "lower_mark_eV": -6.0, "upper_mark_eV": -2.0}, "Ir 5d": {"electrons_per_atom": 6.1, "centre_eV": -4.97, "lower_mark_eV": -6.8, "upper_mark_eV": -0.3}, "O 2p": {"electrons_per_atom": 5.1, "centre_eV": -2.74, "lower_mark_eV": -6.2, "upper_mark_eV": -0.8}}, "shares_within_0.3_eV_of_the_valence_band_top_percent": {"O 2p": 59, "Ir 5d": 33, "Ba 5d": 3, "Cu 3d": 1, "the rest": 3}, "shares_within_0.3_eV_of_the_conduction_band_bottom_percent": {"Ir 5d": 36, "O 2p": 35, "Cu 3d": 20, "Ba 5d": 4, "the rest": 5}, "shares_of_the_highest_filled_state_percent": {"O 2p": 63, "Ir 5d": 32, "Ba 5d": 2, "Cu 3d": 1, "the rest": 2}, "shares_of_the_lowest_empty_state_percent": {"Ir 5d": 51, "O 2p": 38, "Ba 5d": 7, "Cu 3d": 1, "the rest": 3}}, "structure": {"cell": {"a": 5.565, "c": 8.586}, "sites": [["Ba", "4d", 0, 0.5, 0.25], ["Cu", "2a", 0, 0, 0], ["Ir", "2b", 0, 0, 0.5], ["O", "4e", 0, 0, 0.2759], ["O", "8h", 0.2528, 0.2528, 0]], "relaxed_in": "r²SCAN+U (U = 3 eV on Cu)", "starting_structure": "a calculated one from the Alexandria database"}, "ground_state": {"method": "r²SCAN+U", "program": "our DFT code", "energy_above_hull_meV_per_atom": 10, "magnetic_order": "antiferromagnetic"}, "notes_on_the_results": {"notes": ["The highest energy at which Ba 5p holds most of the states is −10.47 eV, and the next band begins 2.90 eV above that.", "The remaining notes are on the crystal's structure and ground state.", "The electrons with a U may settle in several states, and this is the lowest that a search found in this cell.", "The crystal has moments on Ir, which has no U, and in our tests on such compounds the gap in r²SCAN+U was typically a third of HSE06's."]}, "run_times": {"this_property": ["Our DFT code, r²SCAN+U single point with density of states, 2 runs (20 atoms, 6×6×6 k-mesh, 12×12×12 k-mesh for the density of states, spin-polarised): 7.4 to 13 min each on 16 vCPUs (Intel Xeon).", "Of these, the runs added for the analysis of the shells (methods run: r²SCAN+U) used 2.0 vCPU-hours.", "Of these, the runs added for the analysis of the band edges (methods run: r²SCAN+U) used 3.4 vCPU-hours.", "A calculation may also rest on runs that weren't added for it."]}}